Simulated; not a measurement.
{"formula": "BaSn2O3", "space_group": "C2/c", "property": "refractive index and optical absorption", "method": {"name": "r²SCAN by independent particles, moved to HSE06's gap, without excitons, local fields, phonons or spin–orbit coupling", "program": "dft", "known_error": "In our tests on 54 crystals with direct gaps over 1.2 eV, it missed the refractive index measured below the gap by 3% on average, while Abbe numbers were about a quarter too high, and absorption near the edge was often only half the measured."}, "notes": ["The onsets share the error of HSE06's gap. In our tests on 31 oxides and halides of Zn, Cd, Ga, In, Ge, Sn or Sb, HSE06's gap was nearly always narrower than the measured one, by 0.55 eV on average.", "Coordinates of k are in the reciprocal axes of the conventional cell.", "The remaining notes are on the crystal's structure and ground state.", "The gap in r²SCAN is typically 20 to 30% too narrow, by our tests."], "caution": "Some of these results are doubtful; see the notes after them.", "values": {"refractive_index_at_long_wavelengths": 2.3, "electronic_permittivity": 5.31, "refractive_index_at_589_nm": 2.66, "refractive_index_at_589_nm_by_polarisation": {"at 32° from c": 2.48, "at 32° from a": 2.74, "along b": 2.75}, "birefringence_at_long_wavelengths": 0.146, "birefringence_at_589_nm": 0.271, "abbe_number": null, "onset_of_direct_absorption_at_1_per_μm_eV": 2.19, "onset_above_band_gap_eV": 0.47, "onset_of_direct_absorption_at_10_per_μm_eV": 2.55, "direct_absorption_at_589_nm_per_μm": 0, "efficiency_of_an_ideal_solar_cell_0.5_μm_thick_by_direct_absorption_percent": 13.7}, "structure": {"cell": {"a": 5.691, "b": 10.82, "c": 8.151, "beta": 90.76}, "sites": [["Ba", "4e", 0, 0.0126, 0.25], ["Sn", "8f", 0.0064, 0.3239, 0.5066], ["O", "4e", 0, 0.6282, 0.25], ["O", "8f", 0.1342, 0.1419, 0.5191]], "relaxed_in": "r²SCAN", "starting_structure": "a calculated one from the Open Quantum Materials Database"}, "ground_state": {"method": "r²SCAN", "program": "dft", "energy_above_hull_meV_per_atom": 83, "magnetic_order": "none"}, "notes_on_the_results": {"notes": ["Every transition is moved up by 0.40 eV, which makes the least direct gap 2.19 eV, as in HSE06. The band gap in HSE06 is 1.73 eV, and without phonons nothing is absorbed between the two.", "The transition across r²SCAN's least direct gap, at a point near k = (0.37, 0.46, 0.07), is allowed: its Kane energy 2|p|²/m is 1.1 eV, as a mean over polarisations.", "Some polarisation reaches 1 per μm at 2.19 eV, and at 2.46 eV all of them do, a spread of 0.26 eV.", "Up to 9 eV, the mean ε₂, smoothed, has peaks of 5.1 at 3.3 eV, 4.6 at 4.1 eV, 4.3 at 5.3 eV and 4.1 at 6.2 eV.", "The mean index rises by 0.2068 from 656 to 486 nm, for an Abbe number of 8.1, which doesn't count, since the crystal absorbs at or near those wavelengths.", "Sunlight (AM1.5G) offers 21.7 mA/cm² above the band gap of 1.73 eV, of which a film 500 nm thick on a mirror, with no reflection at its front, absorbs 10.6. With only the radiative loss of a perfect absorber with that gap, a film's efficiency would be 13.7%. That counts only direct absorption. With so indirect a gap a real film also absorbs with a phonon's help, as silicon does, and could be far more efficient."]}, "run_times": {"this_property": ["HSE06 single point with band energies (12 atoms, 75 k-points, bands at 5 k-points): 6.3 min on 16 vCPUs (Intel Xeon).", "r²SCAN single point with independent-particle optics, 2 runs (12 atoms, 75 k-points): 11 s (1 k-point for the optics, 30 empty bands) and 7.0 min (59 empty bands) on 4 vCPUs (AMD EPYC).", "Together these used 2.2 vCPU-hours."]}}